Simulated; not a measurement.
{"formula": "YZrNi10", "space_group": "Pmmm", "property": "magnetocrystalline anisotropy and orbital moments", "method": {"name": "r²SCAN with spin–orbit coupling, in the projected form, by second variation, summed by tetrahedra, without the spins' canting", "program": "dft", "known_error": "On 20 ferromagnetic metals in our tests, given their measured structures and orders, it had the measured easy direction for 16 and the anisotropy constant within a factor of two for 10, but another order can reverse its sign. r²SCAN has no unique form for spins that can tilt. On 60 random magnets with small cells, in the DFT code but with smearing, older PAW data and coarser k-meshes, the spin–orbit part in its multicollinear form, which we trust less, differed from the projected form's by a median of 21%, and had the other sign for 6."}, "notes": ["The anisotropy field is 2K/M, the magnetic hardness is √(K/μ₀M²), and the bound on the energy product is for a coercivity as large as that field.", "The anisotropy is for 0 K, and includes the dipolar energy. We haven't tested the orbital moments against measurements.", "An element's sites are numbered as they come in the structure."], "caution": "The crystal's structure or ground state is in some doubt; see the notes after the results.", "structure": {"cell": {"a": 3.916, "b": 4.767, "c": 8.269}, "sites": [["Y", "1a", 0, 0, 0], ["Zr", "1g", 0, 0.5, 0.5], ["Ni", "1d", 0.5, 0, 0.5], ["Ni", "1f", 0.5, 0.5, 0], ["Ni", "2q", 0, 0, 0.3399], ["Ni", "2r", 0, 0.5, 0.175], ["Ni", "4v", 0.5, 0.2533, 0.2559]], "relaxed_in": "r²SCAN", "starting_structure": "a calculated one, made by putting other elements into a structure from the Materials Project or the Crystallography Open Database and relaxing it with the learned potential PET-OMat"}, "values": {"anisotropy_constant_MJ_per_m3": 0.18, "anisotropy_energy_meV_per_magnetic_atom": 0.017, "easy_axis": "a", "hard_axis": "b", "direction_is_clear_of_the_k_point_error": true, "anisotropy_field_T": 1.8, "magnetic_hardness_parameter": 1.87, "bound_on_the_energy_product_kJ_per_m3": 13, "spin_magnetisation_T": 0.25, "orbital_moments_μB": {"spins along a": {"Y": -0.003, "Zr": -0.004, "Ni1": 0.032, "Ni2": 0.035, "Ni3": 0.015, "Ni4": 0.017, "Ni5": 0.033}, "spins along c": {"Y": -0.004, "Zr": -0.006, "Ni1": 0.034, "Ni2": 0.034, "Ni3": 0.02, "Ni4": 0.025, "Ni5": 0.03}}}, "ground_state": {"method": "r²SCAN", "program": "dft", "energy_above_hull_meV_per_atom": 15, "magnetic_order": "ferromagnetic"}, "notes_on_the_results": {"notes": ["Spin–orbit coupling is added to the collinear state by second variation. In r²SCAN the spin moments within atomic spheres are Y −0.06, Zr −0.10, Ni1 0.48, Ni2 0.45, Ni3 0.33, Ni4 0.35, Ni5 0.46 μB.", "The easiest direction is a. Spins along c cost 0.0172 meV per magnetic atom more, and along b, the hardest, 0.0188. The barrier between the first two is K = 0.178 MJ/m³, to within about 0.027 from the k-points and how they are summed.", "In meV per magnetic atom, the energy along c less that along a is made of +0.0137 from spin–orbit coupling in second variation with smearing, +0.0029 from removing the smearing and +0.0006 from the dipolar fields between the atoms (without a sample's shape). Half the change in each element's spin–orbit energy is Y −0.0007, Zr −0.0018, Ni +0.0167. That splits what two elements cause together equally between them, and would add up to the first part if second order were exact.", "Orbital moments are means over a site's atoms, projected on orthogonalised (Löwdin) atomic orbitals, in second variation, and positive where parallel to the atom's spin.", "The dipolar part is summed over the spin density of the run without spin–orbit coupling. It leaves out each atom's field on itself, taking an atom to be all the points that lie nearest to it.", "In its projected form, r²SCAN sees the spin density only along the direction that is being tested, so a tilt of the spins away from that direction has no exchange field. Symmetry lets the spins cant when they lie along some of these directions. The projected form leaves out the energy of that canting, which can exceed the whole anisotropy, and reverse its sign.", "The finest k-mesh has 2,048 points. The directions' energies are summed on it by tetrahedra, which have no smearing but converge more slowly with the k-mesh. The density, the spin and orbital moments and the elements' shares have a Gaussian smearing of 0.1 eV. The PAW data and the cutoff, of 528 eV, are the defaults of the DFT code.", "The remaining notes are on the crystal's structure and ground state.", "DFT often gives a metal weak moments that the real one lacks, so this one's may not be real."]}, "run_times": {"this_property": ["r²SCAN single point (12 atoms, 256 k-points, spin-polarised): 23 s on 8 vCPUs (Intel Xeon).", "NumPy and SciPy, dipolar sum over the spin density: 5 s on 8 vCPUs (Intel Xeon).", "r²SCAN single point with force-theorem magnetic anisotropy, continued from the converged state (12 atoms, 256 k-points, 2,048-point k-mesh for the non-self-consistent bands, spin-polarised): 4.0 min on 8 vCPUs (Intel Xeon).", "Together these used 35 vCPU-minutes."]}}